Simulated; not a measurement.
{"formula": "La2Pd4AuSb3", "space_group": "P-4m2", "property": "Bader charges", "method": {"name": "r²SCAN, with Bader's analysis of the density", "program": "our DFT code", "known_error": "In our tests on over 100 crystals, our DFT code's and VASP's mean charges of an element differed by 0.01 e in the median, and by about 0.3 e at most, in perchlorates, where our DFT code's match a calculation with all the electrons."}, "notes": ["Sites are numbered by element in the order of the structure's list, and are given only where an element's atoms differ by 0.05 e or more.", "A Bader charge is not an oxidation state: in a salt it's usually smaller, and in an alloy it also counts how the atoms share the space.", "Our own script averages the atoms' charges, and gives any maximum of the density on a bond between two like atoms of a non-metal or metalloid to those atoms.", "Electrons between the atoms, as in an electride, count as an atom's unless the density has a maximum there.", "The values leave out spin–orbit coupling."], "values": {"mean_charges_e": {"La": 1.65, "Pd": -0.62, "Au": -0.53, "Sb": -0.09}, "charges_of_unlike_sites_e": {"Sb1": 0.0, "Sb2": -0.14}, "mean_basin_volumes_Å3": {"La": 23.1, "Pd": 20.6, "Au": 22.7, "Sb": 24.0}}, "structure": {"cell": {"a": 4.589, "c": 10.614}, "sites": [["La", "2g", 0, 0.5, 0.2473], ["Pd", "1a", 0, 0, 0], ["Pd", "1b", 0.5, 0.5, 0], ["Pd", "2g", 0, 0.5, 0.6277], ["Au", "1c", 0.5, 0.5, 0.5], ["Sb", "1d", 0, 0, 0.5], ["Sb", "2g", 0, 0.5, 0.8695]], "relaxed_in": "r²SCAN", "starting_structure": "a calculated one from the Alexandria database"}, "ground_state": {"method": "r²SCAN", "program": "our DFT code", "energy_above_hull_meV_per_atom": 9, "magnetic_order": "none"}, "run_times": {"this_property": ["Our DFT code, r²SCAN single point with Bader charges (10 atoms, 384 k-points): 44 s on 4 vCPUs (AMD EPYC)."]}}